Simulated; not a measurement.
{"formula": "Li3Ce2ScSe6", "space_group": "C2/m", "property": "band gap", "method": {"name": "HSE06, without phonons or spin–orbit coupling", "program": "dft", "known_error": "We have no test on such magnets, and in our tests on 44 magnetic insulators of 3d metals HSE06 missed the measured gap by 0.7 eV on average."}, "notes": ["Coordinates of k are in the reciprocal axes of the conventional cell.", "The remaining notes are on the crystal's structure and ground state.", "r²SCAN leaves the 4f electron of trivalent Ce at the Fermi level, which can make an insulator a metal. A partly filled 4f shell has several states in r²SCAN, and a calculation can end in one that is up to 0.1 eV per atom above the lowest.", "r²SCAN can choose the wrong magnetic order, or give one to a crystal that really has none."], "caution": "The crystal's structure or ground state is in some doubt; see the notes after the results.", "structure": {"cell": {"a": 7.147, "b": 12.445, "c": 6.873, "beta": 109.62}, "sites": [["Li", "2a", 0, 0, 0], ["Li", "4g", 0, 0.3495, 0], ["Ce", "4h", 0, 0.1682, 0.5], ["Sc", "2d", 0, 0.5, 0.5], ["Se", "4i", 0.267, 0, 0.7472], ["Se", "8j", 0.2374, 0.3449, 0.7525]], "relaxed_in": "r²SCAN", "starting_structure": "a calculated one from the Alexandria database"}, "values": {"band_gap_eV": 2.43, "gap_type": "indirect", "valence_top_at": "Γ", "conduction_bottom_at": "zone-boundary point k = (0, 1, 0)", "least_direct_gap_eV": 2.88, "least_direct_gap_at": "zone-boundary point k = (0, 1, 0)"}, "ground_state": {"method": "r²SCAN", "program": "dft", "energy_above_hull_meV_per_atom": 18, "band_gap_eV": 0.72, "magnetic_order": "antiferromagnetic", "kind_of_order_is_decided_in_this_method": false}, "notes_on_the_results": {"notes": ["The remaining notes are on the crystal's structure and ground state.", "The magnetic order is undecided, since the lowest states are too close to rank with confidence.", "The gap depends on the order: in r²SCAN and on the same k-points, another state, with a net moment of 2.0 μB per formula unit, has a gap that is 0.10 eV narrower."]}, "run_times": {"this_property": ["HSE06 single point with band energies, 2 runs (12 atoms, 3×3×3 k-mesh, spin-polarised): 4.2 min (bands at 1 k-point) and 7.0 min (bands at 5 k-points) on 16 vCPUs (Intel Xeon)."]}}